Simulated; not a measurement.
{"formula": "SrGa2S4", "space_group": "Fddd", "property": "the electronic and static permittivities, Born charges and optical vibrations at Γ", "method": {"name": "the dielectric response, starting from the crystal as relaxed in BLYP", "program": "our DFT code", "run_in": "BLYP", "as_run": ["Our DFT code calculated the response to a field and the vibrations at Γ by perturbation theory in BLYP, for the relaxed crystal."], "by_quantity": ["birefringence: BLYP, of the electrons alone, at long wavelengths; in size", "refractive index: BLYP, of the electrons alone, at long wavelengths"], "in_general": "Perturbation theory gives the electronic permittivity and, except in most magnets, the Born charges. Where it can't take the ground state's functional, another stands in. Harmonic vibrations give the ions' part. Against measurements, r²SCAN's electronic permittivity was typically 5% off (HSE06's 2%), at worst 31% high or 66% low, and the top frequency 3%. Across 120 crystals, r²SCAN's static permittivity was typically 4% off below 20, and 21% above. Our DFT code gives the electrons' response and force constants. A repeat uses VASP. Our own scripts take slopes where runs give only forces or Berry phases, impose symmetry and sum rules, find the modes, and apply Gonze and Lee's formulas."}, "notes": ["Our DFT code calculated the response to a field and the vibrations at Γ by perturbation theory in BLYP, for the relaxed crystal."], "structure": {"origin_choice": 2, "cell": {"a": 12.588, "b": 21.184, "c": 21.693}, "sites": [["Sr", "8a", 0.125, 0.125, 0.125], ["Sr", "8b", 0.125, 0.125, 0.625], ["Sr", "16g", 0.125, 0.125, 0.3734], ["Ga", "32h", 0.0872, 0.3032, 0.2499], ["Ga", "32h", 0.1233, 0.2641, 0.7504], ["S", "32h", 0.0009, 0, 0.9194], ["S", "32h", 0.001, 0.2503, 0.6696], ["S", "32h", 0.008, 0.3466, 0.4991], ["S", "32h", 0.0163, 0.0754, 0.7509]], "relaxed_in": "BLYP", "starting_structure": "a calculated one from the Materials Project"}, "values": {"electronic_permittivity": 5.06, "static_permittivity": 10.4, "refractive_index": 2.25, "birefringence": 0.269, "lowest_optical_vibration_at_Γ_in_cm⁻¹": 47, "highest_vibration_at_Γ_without_the_longitudinal_shift_in_cm⁻¹": 368, "highest_vibration_at_Γ_with_the_longitudinal_shift_in_cm⁻¹": 368}, "notes_on_the_results": {"notes": ["Electronic permittivity ε∞, with the ions held: 5.63 along a, 5.13 along b and 4.42 along c, with a mean of 5.06. Well below the gap and above the vibrations, the mean gives a refractive index of 2.250, and the birefringence is 0.269.", "Born charges in e, as means over directions, with their range over an element's sites: Sr +2.62 to +2.64, Ga +2.54 to +2.60, S −2.00 to −1.90.", "Static permittivity, with the ions free and the cell held: 10.8 along a, 11.1 along b and 9.15 along c, with a mean of 10.4. Of the 5.30 that the ions add to the mean, 0.84 comes from the vibration at 94 cm⁻¹ (kinetic energy 70% Sr, 20% Ga and 11% S) and 0.49 from that at 189 cm⁻¹ (77% S and 20% Ga). The lowest vibration that adds 0.1 or more is at 80 cm⁻¹ (46% Sr, 29% Ga and 25% S), and adds 0.39. The polar vibrations' mean frequency, weighted by what each adds and taken over inverse squares, is 126 cm⁻¹.", "Optical vibrations at Γ, without the longitudinal shift, run from 47 to 368 cm⁻¹, and number 165. The lowest one's kinetic energy is 57% Ga and 42% S, and the highest one's 70% S and 30% Ga. With the field that a long polar wave brings, the highest frequency in any direction is 368 cm⁻¹."]}, "run_times": {"this_calculation": ["Our DFT code, BLYP DFPT Γ-point phonons, permittivity and Born charges with their ground state (56 atoms, 16 k-points, further k-points of its own for the field's response): 7.4 min on 16 vCPUs (AMD EPYC)."]}}